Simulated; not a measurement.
{"formula": "Tl2Mn2Br7", "space_group": "P-1", "property": "magnetic ground state among collinear orders", "method": {"name": "r²SCAN+U+rVV10 (U = 1.7 eV on Mn)", "program": "dft", "known_error": "On oxides and halides with a U in our tests, it told rightly whether a magnet has a net moment or is an antiferromagnet in 158 of 184, missed measured ordered moments by 0.3 μB on average, and gave an order to 10 of 11 that really have none. Its competing phases and elements may have used any of our builds. Put on one zero, their energies agreed within 0.13 meV per atom in nine of ten, but about one magnetic run in fifty ended in another state."}, "notes": ["The moments are spins alone, and a site's is that within a sphere whose radius is about 0.4 of its atom's shortest bond.", "A label such as Tl1 counts that element's sites, in the structure's order.", "The values with spin–orbit coupling rest on a further run, with no atom moved and the spins started along c. All the others leave it out.", "In our tests on five chlorides and bromides, the gap in r²SCAN with a U was up to 1.5 eV too narrow."], "caution": "Some of these results are doubtful; see the notes after them.", "structure": {"cell": {"a": 5.54, "b": 9.053, "c": 13.543, "alpha": 97.43, "beta": 90.18, "gamma": 90.08}, "sites": [["Tl", "2i", 0.2448, 0.0117, 0.1647], ["Tl", "2i", 0.2498, 0.4158, 0.6654], ["Mn", "2i", 0.2499, 0.4342, 0.0899], ["Mn", "2i", 0.2524, 0.8845, 0.5609], ["Br", "2i", 0.2492, 0.0944, 0.4504], ["Br", "2i", 0.2491, 0.1631, 0.9918], ["Br", "2i", 0.2499, 0.5568, 0.9211], ["Br", "2i", 0.2504, 0.6263, 0.4809], ["Br", "2i", 0.2506, 0.3389, 0.26], ["Br", "2i", 0.2514, 0.7014, 0.1964], ["Br", "2i", 0.2518, 0.9791, 0.7435]], "relaxed_in": "r²SCAN+U+rVV10 (U = 1.7 eV on Mn)", "starting_structure": "a calculated one from the Alexandria database"}, "values": {"magnetic_order": "antiferromagnetic", "kind_of_order_is_decided_in_this_method": true, "net_moment_μB_per_formula_unit": 0.0, "site_moments_μB": {"Tl1": [0.16, -0.16], "Mn2": [4.38, -4.38], "Mn1": [4.43, -4.43], "Br5": [0.06, -0.06], "Br6": [0.12, -0.12], "Br2": [0.1, -0.1]}, "with_spin_orbit": {"sizes_of_spin_moments_μB": {"Tl": {"from": 0.0, "to": 0.16}, "Mn": 4.41}}, "without_it_on_the_same_k_points": {"sizes_of_spin_moments_μB": {"Tl": {"from": 0.0, "to": 0.16}, "Mn": 4.41}}}, "ground_state": {"method": "r²SCAN+U+rVV10", "program": "dft", "energy_above_hull_meV_per_atom": 86}, "notes_on_the_results": {"notes": ["By their coarse meshes of k-points, the list's energies can be several meV off.", "The runs in the list of orders had another structure, spin state or filling of the orbitals than the ground state, so their energies don't measure the coupling of its spins.", "The crystal's relaxation began in space group C2/m with 11 atoms in the primitive cell, and didn't keep that symmetry.", "Spins are parallel out to 3.94 Å, and opposed in half of the Mn1–Mn1 pairs at 3.97 Å and in all of the Mn2–Mn2 pairs at 3.97 Å. The pairs that Br bridges at over 140° are Mn–Br–Mn at 5.54 Å (169 to 173°), all opposed.", "This is the lowest state found from 25 collinear starts. The list's distances and energies, per Mn, are from rougher runs with fewer k-points, on one structure from earlier in the search, far from the final one. With the two compared states relaxed and with the full k-points, this state lies 14.4 meV per Mn below parallel spins. The list leaves out further states, from +11.7 up.", "This order ends lower than in the list, after a relaxation that shifts atoms by up to 3.99 Å.", "Parallel spins gain 212 meV per Mn by a distortion that changes the crystal's symmetry, to which an opposed order led, and the comparison allows for that.", "The electrons with a U may settle in several states, and this is the lowest that a search found in this cell.", "The ground state's band edges weren't searched for again with spin–orbit coupling, so its gap with that may be too wide."]}}